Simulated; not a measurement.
{"step": "CH3NH* → CH3* + NH*", "face": "PtSi(011)", "about": "Part of a network of reactions for the thermal atomic layer deposition of PtSi on itself. The slab was cut from the crystal at rev-vdW-DF2's lattice (a = 5.657, b = 3.626, c = 5.967 Å), and is 8.2 Å thick, with its lowest 50% of atoms held and Si outermost. In rev-vdW-DF2 it had the lowest surface energy of 37 endings of 9 low-index faces that aren't polar, each in its smallest cell, at chemical potentials midway between those of the film's equilibria with its two neighbouring solids. In rev-vdW-DF2's tests of this slab with Cl, CO and an adatom, a finer k-mesh than the energies' moved an energy of adsorption by up to 0.02 eV (1.4%), and more held layers by 0.11 eV (9.7%), where the percentages are of those energies' mean size.", "method": "Plane-wave PAW DFT in our DFT code. rev-vdW-DF2 made the structures and vibrations, from starts that learned potentials proposed, and r²SCAN+rVV10, optB88-vdW and RPBE are single points on those structures. optB88-vdW is close kin to rev-vdW-DF2, so their agreement shows little, and RPBE has no dispersion, so it binds large fragments too weakly. A star marks what is adsorbed. Each fragment is alone in its cell on a clean face, where a film that grows is crowded and rough. Energies are electronic, with no zero-point energy unless they say so. The slab is Pt48Si48, with its lowest 48 atoms held, in a cell of 1.58 nm² by 25 Å, with a dipole correction. Its k-mesh is 2×2 shifted for structures and 2×2 shifted for energies, which are extrapolated from a Gaussian smearing of 0.2 eV. Each energy had a search for lower electronic states. rev-vdW-DF2's also tested for a magnet, and the other methods have spin only where it found one. Wavenumbers are with the slab held still, so by the reduced mass the stretch of a bond to one of its atoms is too low, by up to about half where that atom is much the lighter. Reactants and products are each at their lowest found, and apart, from runs that aren't among those timed here. Atoms count as bonded within 1.22 times the sum of their covalent radii plus 0.1 Å, and hollows of different stacking aren't told apart.", "search": "The learned potential PET-MAD began 18 scans and 40 guesses with the bonds half made, and refined the lowest, which it also tried at 24 other places. Another learned potential climbed from 32 copies of the lowest tops. DFT tried 4 of the lowest paths, and a lower one may exist. Moves between sites and conformers are taken to be faster than the step. One calculator jumped between all these structures, which is the likely cause of any warning on its trajectory's energy.", "known_errors": ["Against 15 barriers of small molecules on Ru, Rh, Ir and NiAl, derived from measurements (three are those of functionals that match molecular beams, one of them RPBE), the mean absolute error was 0.41 eV (46% of the mean size) in rev-vdW-DF2, 0.50 (55%) in r²SCAN+rVV10, 0.35 (39%) in optB88-vdW and 0.16 (18%) in RPBE. On average rev-vdW-DF2 put the 7 from the gas 0.56 eV (77%) too low, the 5 splittings on the surface 0.29 eV (31%) too low and the 3 recombinations 0.28 eV (22%) too high. In rev-vdW-DF2, 29 differences between them of over 0.2 eV (0.87 on average) were 58% off, and 86% had the right sign. So rev-vdW-DF2 missed our pass mark (0.2 eV and 25%, with differences under 50% off and 85% right in sign). RPBE met it. Trends between faces are barely tested. No measured case had a halogen, a precursor or a large ligand, or was on Mo or a silicide.", "A random 162 steps were searched again on PET-MAD alone, about three times as hard and from another seed. In rev-vdW-DF2 its top was over 0.1 eV lower (about 14% of a typical barrier) in 24, and that much higher in 11. Only 10 of the lower ones were converged saddles that lead to the products, and those were at most 0.5 eV lower.", "As a test of the program alone, VASP made r²SCAN+rVV10 single points on the same structures for 1099 steps of smaller fragments without spin. Its barriers differed from our DFT code's by a mean 0.004 eV (0.6% of their mean size), and by at most 0.03."], "outcome": "The top is a saddle that was converged on DFT's forces, with a negative curvature along its mode. DFT relaxations from its two sides gave the structures before and after it. Those could stop at 0.05 eV/Å, so either may be a shelf and no true minimum.", "top_above_the_reactants_eV": {"rev-vdW-DF2": 2.72, "r²SCAN+rVV10": 2.88, "optB88-vdW": 2.68, "RPBE": 2.88, "range": "0.20 eV, 7% of their mean size (0.20 eV without RPBE)"}, "reaction_energy_eV": {"rev-vdW-DF2": -0.01, "r²SCAN+rVV10": -0.15, "optB88-vdW": -0.08, "RPBE": 0.0, "range": "0.15 eV, of values near zero (0.14 eV without RPBE)", "signs": "too near zero to tell"}, "rates": {"about": "By transition-state theory, at kT/h over the highest in free energy of the top and the two sides, with no tunnelling, diffusion or count of equivalent paths. Where two fragments meet, a constant is per site, and is to be multiplied by both coverages. The adsorbate's atoms vibrate harmonically on a rigid slab, with imaginary modes and those under 50 cm⁻¹ raised to that, which understates the entropy of what is loosely bound.", "°C": [200, 300, 400], "forward": {"rev-vdW-DF2_zero_point_change_to_the_top_eV": -0.13, "rev-vdW-DF2_prefactor_over_the_top_at_300_°C_per_s": "2.3e+12", "log10_rate_constant_per_s": {"rev-vdW-DF2": [-15.2, -10.3, -6.9], "r²SCAN+rVV10": [-17.0, -11.8, -8.1], "optB88-vdW": [-14.8, -10.0, -6.6], "RPBE": [-17.0, -11.8, -8.1], "range": [2.2, 1.8, 1.5], "range_without_RPBE": [2.2, 1.8, 1.5]}}, "backward": {"rev-vdW-DF2_zero_point_change_to_the_top_eV": -0.05, "rev-vdW-DF2_prefactor_over_the_top_at_300_°C_per_s": "8.5e+12", "log10_rate_constant_per_s": {"rev-vdW-DF2": [-15.6, -10.6, -7.1], "r²SCAN+rVV10": [-18.9, -13.3, -9.3], "optB88-vdW": [-16.0, -10.9, -7.3], "RPBE": [-17.4, -12.0, -8.3], "range": [3.3, 2.7, 2.2], "range_without_RPBE": [3.3, 2.7, 2.2]}}}, "in_rev-vdW-DF2": {"apart": {"CH3NH*": "N to 1 Si", "CH3*": "C to 1 Si", "NH*": "N to 2 Si"}, "along_the_path": {"before": {"eV_against_the_top_on_the_structures_mesh": -2.72, "parting_C1–N5_Å": 1.46, "bonded": "N to 1 Si"}, "top": {"eV_against_the_top_on_the_structures_mesh": 0.0, "parting_C1–N5_Å": 2.36, "bonded": "N to 1 Si"}, "after": {"eV_against_the_top_on_the_structures_mesh": -0.73, "parting_C1–N5_Å": 3.27, "bonded": "C to 1 Pt; N to 1 Si"}}, "at_the_top": {"bonds_to_the_slab_Å": {"N5–Si(s)": [1.68]}, "own_bonds_Å": {"C1–H2": 1.08, "C1–H3": 1.08, "C1–H4": 1.09, "N5–H6": 1.03}, "bader_charge_e": -0.91, "bader_charges_e": {"C1": -0.1, "H2": 0.1, "H3": 0.09, "H4": 0.06, "N5": -1.42, "H6": 0.36}, "work_function_eV": {"clean": 5.07, "with_it": 4.96}, "largest_move_of_a_slab_atom_Å": 0.11, "wavenumbers_cm-1": "522i 95 156 178 213 268 486 667 691 751 760 801 1325 1384 3016 3192 3290 3402", "structure_Å": "C1 0.00 0.00 1.49; H2 -0.01 1.04 1.22; H3 -0.58 -0.76 0.98; H4 0.52 -0.29 2.41; N5 -2.26 0.65 1.63; H6 -2.67 -0.08 2.23; Si(s) -2.76 0.76 0.03"}}, "notes_on_the_results": {"doubts": ["NH* moves an atom of the slab by 1.4 Å, so it doesn't simply lie on the face as that was cut."]}, "run_times": ["a search for a fragment's poses with the learned potential PET-MAD (102 atoms): 321 s on 16 vCPUs (AMD EPYC).", "a search for a step's saddles with the learned potential PET-MAD (102 atoms): 1,265 s on 16 vCPUs (AMD EPYC).", "rev-vdW-DF2 search for a saddle and its ends in our DFT code, with the learned potential PET-MAD choosing the steps, 2 runs (102 atoms): 1,995 to 3,104 s each on 16 vCPUs (Intel Xeon).", "rev-vdW-DF2 relaxation of a slab in our DFT code (96 atoms): 43 s on 16 vCPUs (AMD EPYC).", "rev-vdW-DF2 single point on a slab in our DFT code, with a search for lower electronic states, 3 runs (96 to 102 atoms): 25 to 295 s each on 16 vCPUs (AMD EPYC).", "r²SCAN+rVV10 single point on a slab in our DFT code, with a search for lower electronic states, 2 runs (96 to 102 atoms): 137 to 168 s each on 16 vCPUs (AMD EPYC).", "optB88-vdW single point on a slab in our DFT code, with a search for lower electronic states, 2 runs (96 to 102 atoms): 42 to 49 s each on 16 vCPUs (AMD EPYC).", "RPBE single point on a slab in our DFT code, with a search for lower electronic states, 2 runs (96 to 102 atoms): 25 to 44 s each on 16 vCPUs (AMD EPYC, Intel Xeon).", "searches for saddles and their ends with a learned potential, and not DFT (102 atoms): 20 s on one shared H100.", "rev-vdW-DF2 force constants of an adsorbate by finite differences in our DFT code (102 atoms): 809 s on 16 vCPUs (AMD EPYC)."]}